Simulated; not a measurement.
{"formula": "ScAgSn", "space_group": "P-62m", "property": "plasma frequency and Fermi velocity", "method": {"name": "r²SCAN", "program": "The DFT code and BoltzTraP2 26.3.1", "known_error": "In our tests on 28 metals, its plasma frequencies missed the measured ones by 13% in the median and were mostly too high, most of all in the magnets Fe and FeSn, at 1.7 and 2.6 times the measured."}, "notes": ["BoltzTraP2 interpolated the bands from 96 irreducible k-points. The sums over the Fermi surface are at 300 K, without spin–orbit coupling. The plasma frequency is Drude's, unscreened. All electrons are taken to have one mean free path λ, which isn't calculated. Correlations that make electrons heavier are left out.", "The remaining notes are on the crystal's structure and ground state.", "A real form can lie above another if it is made at high pressure or temperature. DFT can also misrank two forms, as r²SCAN puts rutile above anatase, and hcp Co above bcc."], "caution": "The crystal's structure or ground state is in some doubt; see the notes after the results.", "structure": {"cell": {"a": 7.154, "c": 4.326}, "sites": [["Sc", "3f", 0.4314, 0, 0], ["Ag", "3g", 0.7523, 0, 0.5], ["Sn", "1a", 0, 0, 0], ["Sn", "2d", "1/3", "2/3", 0.5]], "relaxed_in": "r²SCAN", "starting_structure": "a measured one from the Crystallography Open Database"}, "values": {"plasma_frequency_eV": 1.57, "rms_fermi_velocity_1e5_m_per_s": 3.33, "resistivity_times_mean_free_path_1e-16_ohm_m2": 68.0, "lowest_plasma_frequency_eV": 1.31, "highest_plasma_frequency_eV": 1.99, "resistivity_times_mean_free_path_along_best_axis_1e-16_ohm_m2": 44.9, "resistivity_times_mean_free_path_along_worst_axis_1e-16_ohm_m2": 91.7}, "ground_state": {"method": "r²SCAN", "program": "dft", "energy_above_hull_meV_per_atom": 8, "magnetic_order": "none"}, "notes_on_the_results": {"notes": ["The plasma frequency is 1.31 eV in the ab plane and 1.99 along c, with a root mean square of 1.57.", "The resistivity times λ is 91.7 × 10⁻¹⁶ Ω m² in the ab plane and 44.9 along c, with a harmonic mean of 68.0.", "The remaining notes are on the crystal's structure and ground state.", "The crystal's relaxation began in space group Ima2 with 18 atoms in the primitive cell, and ended within 0.03 Å of the higher symmetry of space group P-62m.", "The crystal lies 8 meV per atom above another structure of this formula, one built by analogy with a form of LuAgSn, in space group P6_3mc."]}, "run_times": {"this_property": ["r²SCAN single point with band energies, 2 runs (9 atoms, 324 k-points): 23 s (bands at 48 k-points) and 30 s (bands at 96 k-points) on 4 vCPUs (AMD EPYC).", "r²SCAN single point with band energies (9 atoms, 324 k-points, bands at 320 k-points): 19 s on 16 vCPUs (AMD EPYC).", "BoltzTraP2, band interpolation and Boltzmann transport, 2 runs (9 atoms): 2 s (5 bands, 48 irreducible k-points) and 3 s (6 bands, 96 irreducible k-points) on 4 vCPUs (Intel Xeon).", "Together these used 8.9 vCPU-minutes."]}}